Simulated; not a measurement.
{"formula": "BSeF", "space_group": "C2/m", "property": "refractive index and optical absorption", "method": {"name": "r²SCAN+rVV10 by independent particles, moved to HSE06's gap, without excitons, local fields, phonons or spin–orbit coupling", "program": "dft", "known_error": "In our tests on 54 crystals with direct gaps over 1.2 eV, it missed the refractive index measured below the gap by 3% on average, while Abbe numbers were about a quarter too high, and absorption near the edge was often only half the measured."}, "notes": ["Local fields would lower the index and the absorption most for light polarised perpendicular to its chains.", "The onsets share the error of HSE06's gap. In our tests on 150 semiconductors to which it gave 1 to 4 eV, HSE06 missed the measured gap by 0.3 eV on average, and was up to about 1 eV too narrow in ionic ones.", "Coordinates of k are in the reciprocal axes of the conventional cell.", "The remaining notes are on the crystal's structure and ground state.", "The gap in r²SCAN+rVV10 is typically 20 to 30% too narrow, by our tests."], "caution": "Some of these results are doubtful; see the notes after them.", "structure": {"cell": {"a": 11.81, "b": 3.273, "c": 5.052, "beta": 89.03}, "sites": [["B", "4i", 0.1598, 0, 0.0542], ["Se", "4i", 0.3285, 0, 0.2057], ["F", "4i", 0.074, 0, 0.2303]], "relaxed_in": "r²SCAN+rVV10", "starting_structure": "a calculated one from the Alexandria database"}, "values": {"refractive_index_at_long_wavelengths": 2.06, "electronic_permittivity": 4.23, "refractive_index_at_589_nm": 2.12, "refractive_index_at_589_nm_by_polarisation": {"at 44° from c": 1.9, "at 43° from a": 2.07, "along b": 2.37}, "birefringence_at_long_wavelengths": 0.403, "birefringence_at_589_nm": 0.47, "abbe_number": 23, "onset_of_direct_absorption_at_1_per_μm_eV": 3.69, "onset_above_band_gap_eV": 0.85, "onset_of_direct_absorption_at_10_per_μm_eV": 4.84, "direct_absorption_at_589_nm_per_μm": 0, "efficiency_of_an_ideal_solar_cell_0.5_μm_thick_by_direct_absorption_percent": 1.5}, "ground_state": {"method": "r²SCAN+rVV10", "program": "dft", "energy_above_hull_meV_per_atom": 88, "magnetic_order": "none"}, "notes_on_the_results": {"notes": ["Every transition is moved up by 0.65 eV, which makes the least direct gap 3.07 eV, as in HSE06. The band gap in HSE06 is 2.84 eV, and without phonons nothing is absorbed between the two.", "The transition across r²SCAN+rVV10's least direct gap, at a point near k = (0.62, 0, −0.47), is weak: its Kane energy 2|p|²/m is 0.02 eV, as a mean over polarisations. The first transition at that point whose mean Kane energy is 1 eV or more lies 1.79 eV higher.", "Direct absorption that is under 1 per μm, but can still matter in a thick piece, begins at the least direct gap of 3.07 eV.", "Some polarisation reaches 1 per μm at 3.14 eV, but from 3.46 to 3.65 eV none does, and only at 5.18 eV do they all. The first polarisation lies along b and the last at 30° from a, 90° apart. In between, the strongest absorption falls back to 0.68 per μm, at 3.61 eV.", "Up to 10 eV, the mean ε₂, smoothed by 0.1 eV, has peaks of 0.37 at 4.0 eV, 6.3 at 6.6 eV, 6.4 at 7.8 eV and 8.5 at 9.0 eV.", "Sunlight (AM1.5G) offers 2.8 mA/cm² above the band gap of 2.84 eV, of which a film 500 nm thick on a mirror, with no reflection at its front, absorbs 0.6 by direct transitions. With only the radiative loss of a perfect absorber with that gap, a film's efficiency would be 1.5%.", "A weaker band lies below the main absorption, and the onset at 1 per μm may be either's."]}, "run_times": {"this_property": ["HSE06 single point with band energies (6 atoms, 135 k-points, bands at 6 k-points): 9 s on 16 vCPUs (Intel Xeon).", "r²SCAN+rVV10 single point with independent-particle optics (6 atoms, 162 k-points, 47 bands, k·p interpolation between the k-points): 42 s on 4 vCPUs (Intel Xeon).", "r²SCAN+rVV10 single point with independent-particle optics (6 atoms, 162 k-points, 1 k-point for the optics, 10 empty bands): 15 s on 4 vCPUs (Intel Xeon).", "Together these used 6.2 vCPU-minutes."]}}